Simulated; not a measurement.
{"formula": "ZnS", "space_group": "P6_3mc", "property": "large polarons", "method": {"name": "r²SCAN, by Fröhlich's model and Feynman's solution of it, from the band masses, the Born charges and the vibrations at Γ", "program": "dft", "known_error": "In our tests on six simple semiconductors and halides, the electrons' coupling lay within 20% of the value that follows from measurements in five (listed by Devreese, arXiv:cond-mat/0004497) and was half of it in CuCl (whose measured phonon we took from memory), and holes, edges of d or f bands and compounds of Pb, Bi or Po weren't tested."}, "notes": ["Masses are in electron masses, at the polar phonons' energy from each band edge, and α is the Fröhlich coupling. The model leaves out short-range forces, which can trap a carrier whatever its α.", "The remaining notes are on the crystal's structure and ground state.", "The gap in r²SCAN is typically 20 to 30% too narrow, by our tests."], "structure": {"cell": {"a": 3.809, "c": 18.688}, "sites": [["Zn", "2a", 0, 0, 0], ["Zn", "2b", "1/3", "2/3", 0.1668], ["Zn", "2b", "1/3", "2/3", 0.8332], ["S", "2a", 0, 0, 0.1251], ["S", "2b", "1/3", "2/3", 0.2916], ["S", "2b", "1/3", "2/3", 0.9581]], "relaxed_in": "r²SCAN", "starting_structure": "a calculated one from the Materials Project"}, "values": {"electron_frohlich_coupling": 0.531, "electron_polaron_binding_meV": 23, "electron_polaron_mass_m_e": 0.22, "hole_frohlich_coupling": 1.11, "hole_polaron_binding_meV": 48, "hole_polaron_mass_m_e": 1.4, "mean_longitudinal_polar_phonon_meV": 42}, "ground_state": {"method": "r²SCAN", "program": "dft", "energy_above_hull_meV_per_atom": 0, "magnetic_order": "none"}, "notes_on_the_results": {"notes": ["ε∞ is 5.42 and ε₀ is 8.49, and 1/ε∞ − 1/ε₀, as a mean over directions, is 0.0667. The longitudinal polar modes that screen most lie at about 42 meV.", "Electrons, at Γ: the conductivity mass is 0.20, and α uses ⟨√m⟩² = 0.20. Summed over the polar modes, α is 0.53, and with a mean phonon of 42 meV the length √(ħ/2mω) is 21.3 Å. The polaron is bound by 22.7 meV, and its mass is 0.22.", "Holes, at Γ: the conductivity mass is 1.1, and α uses ⟨√m⟩² = 0.86, over 3 bands. Summed over the polar modes, α is 1.11, and with a mean phonon of 42 meV the length √(ħ/2mω) is 10.2 Å. The polaron is bound by 47.7 meV, and its mass is 1.4. By direction and band, the masses run from about 0.15 to 1.6 or more, so one mass stands for them only roughly.", "Each band within 0.12 eV of an edge is calculated out to 0.4 Å⁻¹ from it, and interpolated smoothly between the calculated directions. The conductivity mass is from the carriers' mean squared speed in those bands, by Boltzmann's weights. Their kT is set to two fifths of the phonons' energy, so that a parabolic band's current would be carried at that energy.", "For the coupling and the range of masses, a band is taken as a parabola in each direction, which understates α and the polaron's mass where it flattens further out. Where it doesn't reach the phonons' energy, the parabola is fitted where it comes nearest to that, and is rough. In the coupling, a split-off band counts by its Boltzmann factor at 300 K, or is left out if it's over 0.04 eV away and flat in some direction. A polaron's mass is the conductivity mass times the factor that Feynman's whole solution gives for the ellipsoid that best fits its band."]}, "run_times": {"this_property": ["r²SCAN DFPT Γ-point phonons, permittivity and Born charges with their ground state (12 atoms, 98 k-points, 128-point k-mesh for the field's response in a reduced basis): 1.9 min on 16 vCPUs (AMD EPYC).", "r²SCAN single point with band energies (12 atoms, 72 k-points, bands at 42 k-points): 16 s on 4 vCPUs (AMD EPYC).", "Together these used 32 vCPU-minutes."]}}